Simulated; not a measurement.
{"title": "First ligand exchange, on amorphous SiO₂ with 4.1 OH per nm²: SiH₂I₂ binds at O–H and loses H as H₂", "sort": "first ligand exchange", "process": "Steps of this sort occur in a precursor's half-cycle of atomic layer deposition. These molecules and this surface are one of many combinations that were calculated for comparison, and need not be a working process.", "equation": "O–H* + SiH₂I₂ → O–SiHI₂* + H₂", "notation": "A star marks what is bound to the surface.", "surface": "amorphous SiO₂ with 4.1 OH per nm²", "molecules": ["SiH₂I₂, diiodosilane", "H₂, hydrogen"], "series": [{"series": "on several surfaces: SiH₂I₂ binds at X–H and loses H as H₂", "what_changes": "the surface", "here": "amorphous SiO₂ with 4.1 OH per nm²"}, {"series": "on amorphous SiO₂ with 4.1 OH per nm²: a precursor of Si binds at O–H and loses H as H₂", "what_changes": "the rest of the precursor", "here": "SiH₂I₂"}, {"series": "on amorphous SiO₂ with 4.1 OH per nm²: SiH₂I₂ binds at O–H and loses L as HL", "what_changes": "which ligand L reacts", "here": "H"}], "method": {"slab": "The slab was cut from a glass that the learned potential PET-MAD-S 1.6 quenched from the melt, and that r²SCAN+rVV10 relaxed to zero stress. Its lower part is held, and the cut bonds there are capped with H or OH. That potential chose which silanols to condense, and annealed the top, and r²SCAN+rVV10 then chose among several forms. This is one patch of 1.5 nm² of one glass, whose sites differ from each other and from other patches'. It has strained small rings, and hollows about 5 Å deep. For this record DFT relaxed all but the 34 held atoms of the slab's 101 (Si₂₉H₁₂O₆₀), in a periodic cell of 12.05 by 12.04 Å at 91° (1.45 nm²) that is 27.5 Å high. Any DFT that went into making the slab beforehand, as for its lattice constants, was done in our DFT code, another plane-wave PAW code.", "dft": "Plane-wave PAW DFT in VASP 6.6.1, with a cutoff of 500 eV, the Γ point alone, Gaussian smearing of 0.01 eV and a dipole correction. Each gas is one molecule in a box, at the same cutoff. The PAW datasets are VASP's H_GW, I, O_GW_new and Si, whose projectors are applied in real space on slabs. Structures were converged on r²SCAN+rVV10's own forces, to 0.03 eV/Å unless a doubt says otherwise, by our optimiser, in which a learned potential only chooses the next point. Each energy is then a single point from a fresh start, with its total moment held at a whole number. Where a closed shell on a slab had orbitals that polarise easily, or a narrow gap, a start with opposed moments was tried too, and a triplet if that won, if the gap was narrow or, in r²SCAN+rVV10, if one atom had filled and empty levels close together. A molecule with a small gap was tried at other total moments. Other methods began from r²SCAN+rVV10's moments, and on a slab kept an open shell's total. The lowest state is given, and that search can miss a lower one. The values in HSE06-D3(BJ), rev-vdW-DF2 and RPBE are such single points on r²SCAN+rVV10's structures, and not those methods' own minima or saddles. RPBE has no dispersion term, so can put a state that dispersion binds, as it does a large adsorbed molecule, far too high. Short launches in RPBE start each run, seed its spins, and print the charges of r²SCAN+rVV10's orbitals, which they then hold still. Their energies and forces, of which VASP can warn, aren't used.", "search": "Paths were searched with the potential PET-MAD (PET-MAD-S 1.6, learned from r²SCAN without spin), with D3(BJ) added. From 14 choices of reacting atoms it relaxed 218 poses with the bonds half made, tried to climb from 33 of them to saddles, and drove the bonds from 20 other starts, and found 40 paths, repeats included. The choices were of these sorts: at an OH bonded to one Si, with that group's own hydrogen; at an OH bonded to one Si, whose proton is passed on by an OH bonded to one Si. A second learned potential made 192 further searches for saddles and relaxed 200 poses of the adsorbed gas. The path that is given began as the second potential's proposal. 10 of the lowest paths were then tried in DFT. The record gives one that runs downhill from the gas if there is one, and otherwise the lowest, preferring those without side reactions. Each saddle has a negative curvature in DFT, and was followed down on both sides. A lower path, or another reaction altogether, may exist. Any barrier between the gas and the path's start wasn't searched for in DFT.", "clusters": "A value “on a cluster” is the slab's in HSE06-D3(BJ), plus the named method's less HSE06-D3(BJ)'s on H10I2O2Si3, which is cut from each structure around the reacting atoms, with H on its 6 cut bonds. A gas is its own cluster. Those runs are PySCF's, all-electron and scalar-relativistic (X2C), with density fitting and no counterpoise correction. The functionals are in x2c-TZVPPall with added diffuse functions, and the VV10 and rVV10 terms are evaluated on densities that were converged without them. CCSD(T) is on restricted Hartree–Fock orbitals in x2c-TZVPPall, with a frozen core, and without the empty natural orbitals that MP2 and HSE06 hardly fill. MP2 adds those orbitals and the step to x2c-QZVPPall with diffuse functions, without extrapolating. Whatever the cluster leaves out, such as most of a molecule's binding by dispersion, stays the hybrid's. As a test of the cut, the change from r²SCAN+rVV10 to HSE06-D3(BJ) in the barrier differs by 0.06 eV between cluster and slab, or 5% of that value. In six other cases, ωB97M-V's values on a cluster lay a mean 0.07 eV (6%) from its values on the whole slab in our DFT code, mostly binding more, and 0.19 eV (25%) for one adsorption.", "zero_point_terms": "They are harmonic, from the vibrations of 11 atoms at and around the reacting bonds, with all the others held. Each is for r²SCAN+rVV10's own states, and needn't suit a method whose value is between others. DFT's are from central differences of 0.03 Å, which soften the turning of an X–H, so that a free H₂'s or HF's reads up to about 200i cm⁻¹. "}, "known_errors": ["This sort of step missed our check against measurements. Against 4 measured apparent activation energies, of silanes with silica's OH and of water with Al–CH₃, with zero-point terms added, r²SCAN+rVV10 was off by 0.27 eV on average (31% of their mean size), and too low in 2. On the same structures the error was 0.26 eV (30%) in HSE06-D3(BJ), 0.28 eV (33%) in rev-vdW-DF2, 0.48 eV (56%) in RPBE. Of 5 differences over 0.3 eV between those cases, r²SCAN+rVV10 had the right sign in 3, and was off by 0.45 eV (55%) on average. One reference was measured in supercritical CO₂, and one is our slope through two measured rates. No barrier of a metal precursor, or on a nitride, was checked. As a rough test of energies, one molecule's ligand exchanges in r²SCAN+rVV10 released this share of a whole cycle's measured heat, which includes the film's condensation: 72% for Al₂O₃. These checks, and any counts of repeated searches, are from calculations in our DFT code, another code. On our DFT code's structures for 81 cases, VASP's barriers and energies differed from that code's by a mean 0.016 eV in r²SCAN+rVV10 (1.4% of their mean size), by 0.009 eV or less in HSE06-D3(BJ) and RPBE (under 1%), and by 0.031 eV in rev-vdW-DF2 (3%). In the 38 quickest of 64 cases that were repeated whole, r²SCAN+rVV10's values differed by a median 0.013 eV (1%). But three of those searches ended with another path or site, and had values up to fourfold, or 1.5 eV, apart.", "In 97 random steps of this kind, searched with one potential, a second search with twice the tries found a path more than 0.1 eV lower, or one with no barrier, in 16, where barriers averaged 0.9 eV. Three slower ones hadn't ended, and neither search can find a mechanism that wasn't among its routes.", "In our DFT code, a finer k-mesh moved barriers and reaction energies by under 0.01 eV on average (under 1%), and by 0.17 eV at most.", "Energies are electronic ones, extrapolated to no smearing, with no zero-point, thermal or entropy terms and no spin–orbit coupling. They hold for this slab and coverage, and the slab's size wasn't varied for this case."], "doubts": ["Some of these results are doubtful; see the notes after them."], "reacting_bonds": {"site_and_mechanism": "at an OH bonded to one Si, whose proton is passed on by an OH bonded to one Si", "bonds_to_form": ["H99–H103", "Si102–O96", "H97–O98"], "bonds_to_break": ["O98–H99", "Si102–H103", "O96–H97"]}, "outcome": "One saddle was found on the path.", "values": [{"quantity": "barrier", "definition": "The energy of the saddle less that of the adsorbed complex. The path itself starts 0.24 eV above the latter, and no barrier between those two was calculated.", "eV": {"r²SCAN+rVV10": 1.29, "CCSD(T) on a cluster": 1.67, "HSE06-D3(BJ)": 1.46, "rev-vdW-DF2": 1.33, "RPBE": 1.4, "ωB97M-V on a cluster": 1.66}, "agreement": "The slab's 3 methods with dispersion span 0.17 eV, or 13% of r²SCAN+rVV10's value.", "zero_point_term_to_add_eV": {"r²SCAN+rVV10": -0.11}}, {"quantity": "saddle's energy from the gas", "definition": "The energy of the saddle less that of the reactants apart. It's negative where the saddle lies below the gas's level.", "eV": {"r²SCAN+rVV10": 0.59, "CCSD(T) on a cluster": 0.77, "HSE06-D3(BJ)": 0.5, "rev-vdW-DF2": 0.59, "RPBE": 1.6, "ωB97M-V on a cluster": 0.72}, "agreement": "The slab's 3 methods with dispersion agree on the sign, and span 0.09 eV, or 15% of r²SCAN+rVV10's value. RPBE, without dispersion, has the same sign as r²SCAN+rVV10.", "zero_point_term_to_add_eV": {"r²SCAN+rVV10": -0.1}}, {"quantity": "reverse barrier", "definition": "The energy of the saddle less that of the path's end.", "eV": {"r²SCAN+rVV10": 1.83, "CCSD(T) on a cluster": 2.18, "HSE06-D3(BJ)": 1.84, "rev-vdW-DF2": 1.85, "RPBE": 2.03, "ωB97M-V on a cluster": 2.11}, "agreement": "The slab's 3 methods with dispersion span 0.02 eV, or 1% of r²SCAN+rVV10's value.", "zero_point_term_to_add_eV": {"r²SCAN+rVV10": 0.05}}, {"quantity": "largest rise", "definition": "Each method's own largest rise from one state to a later one, between the reactants and the products, among the states that it calculated. In r²SCAN+rVV10 it's from the adsorbed complex to the saddle.", "eV": {"r²SCAN+rVV10": 1.29, "CCSD(T) on a cluster": 1.67, "HSE06-D3(BJ)": 1.46, "rev-vdW-DF2": 1.33, "RPBE": 1.6, "ωB97M-V on a cluster": 1.66}, "agreement": "The slab's 3 methods with dispersion span 0.17 eV, or 13% of r²SCAN+rVV10's value.", "zero_point_term_to_add_eV": {"r²SCAN+rVV10": -0.11}}, {"quantity": "adsorption energy", "definition": "The energy of the adsorbed complex less that of the reactants apart. It's negative where the gas binds, before it reacts. Only places near the reacting sites were searched.", "eV": {"r²SCAN+rVV10": -0.7, "CCSD(T) on a cluster": -0.91, "HSE06-D3(BJ)": -0.97, "rev-vdW-DF2": -0.73, "RPBE": 0.21, "ωB97M-V on a cluster": -0.94}, "agreement": "The slab's 3 methods with dispersion agree on the sign, and span 0.27 eV, or 39% of r²SCAN+rVV10's value. RPBE, without dispersion, has the opposite sign to r²SCAN+rVV10.", "zero_point_term_to_add_eV": {"r²SCAN+rVV10": 0.01}}, {"quantity": "reaction energy", "definition": "The energy of the products apart less that of the reactants apart. It's negative where the step releases energy. The surface after was relaxed from this path's end, and may not be in its lowest form.", "eV": {"r²SCAN+rVV10": -1.15, "CCSD(T) on a cluster": -1.32, "HSE06-D3(BJ)": -1.24, "rev-vdW-DF2": -1.17, "RPBE": -0.42, "ωB97M-V on a cluster": -1.3}, "agreement": "The slab's 3 methods with dispersion agree on the sign, and span 0.09 eV, or 8% of r²SCAN+rVV10's value. RPBE, without dispersion, has the same sign as r²SCAN+rVV10.", "zero_point_term_to_add_eV": {"r²SCAN+rVV10": -0.22}}, {"quantity": "reaction energy to the lowest product found", "definition": "The same equation's energy, to the lowest product of a separate search over sites and conformers, which a learned potential proposed and DFT relaxed. No path to that product was calculated. This case's series take this value. Its route or site, before it relaxed: at an OH bonded to one Si, with that group's own hydrogen. In it O92 is bonded to Si102 and Si71; Si102 is bonded to H103, O92, I106 and I105.", "eV": {"r²SCAN+rVV10": -1.4, "HSE06-D3(BJ)": -1.47, "rev-vdW-DF2": -1.36, "RPBE": -0.62}, "agreement": "The slab's 3 methods with dispersion agree on the sign, and span 0.11 eV, or 8% of r²SCAN+rVV10's value. RPBE, without dispersion, has the same sign as r²SCAN+rVV10."}, {"quantity": "reaction energy before anything leaves", "definition": "The energy of the path's end less that of the reactants apart.", "eV": {"r²SCAN+rVV10": -1.23, "CCSD(T) on a cluster": -1.42, "HSE06-D3(BJ)": -1.35, "rev-vdW-DF2": -1.25, "RPBE": -0.43, "ωB97M-V on a cluster": -1.39}, "agreement": "The slab's 3 methods with dispersion agree on the sign, and span 0.12 eV, or 10% of r²SCAN+rVV10's value. RPBE, without dispersion, has the same sign as r²SCAN+rVV10.", "zero_point_term_to_add_eV": {"r²SCAN+rVV10": -0.15}}, {"quantity": "desorption energy of what leaves", "definition": "The energy of the products apart less that of the path's end. It includes the surface's relaxation afterwards, and no barrier to it was searched for.", "eV": {"r²SCAN+rVV10": 0.08, "CCSD(T) on a cluster": 0.09, "HSE06-D3(BJ)": 0.1, "rev-vdW-DF2": 0.08, "RPBE": 0.0, "ωB97M-V on a cluster": 0.09}, "agreement": "The slab's 3 methods with dispersion agree on the sign, and span 0.02 eV.", "zero_point_term_to_add_eV": {"r²SCAN+rVV10": -0.07}}], "rate_constants": {"about": "log₁₀ of rates in s⁻¹ over one saddle at one site, by harmonic transition-state theory. Each takes its method's energies, and r²SCAN+rVV10's quantum vibrations of the atoms that the zero-point terms cover, with those under 50 cm⁻¹ raised to that. The spread is that of the methods with dispersion. It isn't the whole error, since tunnelling, other paths, anharmonic motion and the other atoms' entropy are left out. None is given where a barrier is too low for the theory, or from a molecule that the method binds by under 3kT. They haven't been checked against measurements, and aren't rates of growth or etching.", "tables": [{"of": "From the gas over the saddle. It's for a free site and an ideal gas at 1 Torr, and holds while adsorbed molecules mostly desorb again. None is given where they would mostly fill the site.", "rates": [{"celsius": 100, "log10_per_second": {"r²SCAN+rVV10": -7.6, "CCSD(T) on a cluster": -9.9, "HSE06-D3(BJ)": null, "rev-vdW-DF2": -7.6, "RPBE": -21.2, "ωB97M-V on a cluster": -9.2}}, {"celsius": 200, "log10_per_second": {"r²SCAN+rVV10": -6.1, "CCSD(T) on a cluster": -7.9, "HSE06-D3(BJ)": -5.1, "rev-vdW-DF2": -6.1, "RPBE": -16.8, "ωB97M-V on a cluster": -7.4}, "spread_in_decades": 2.8}, {"celsius": 300, "log10_per_second": {"r²SCAN+rVV10": -5.1, "CCSD(T) on a cluster": -6.6, "HSE06-D3(BJ)": -4.2, "rev-vdW-DF2": -5.1, "RPBE": -14.0, "ωB97M-V on a cluster": -6.2}, "spread_in_decades": 2.4}, {"celsius": 400, "log10_per_second": {"r²SCAN+rVV10": -4.4, "CCSD(T) on a cluster": -5.7, "HSE06-D3(BJ)": -3.6, "rev-vdW-DF2": -4.4, "RPBE": -11.9, "ωB97M-V on a cluster": -5.3}, "spread_in_decades": 2.1}]}, {"of": "From the adsorbed complex over the saddle. The molecule can desorb instead, so this doesn't rank gases by how readily they react.", "rates": [{"celsius": 100, "log10_per_second": {"r²SCAN+rVV10": -4.2, "CCSD(T) on a cluster": -9.3, "HSE06-D3(BJ)": -6.5, "rev-vdW-DF2": -4.7, "RPBE": null, "ωB97M-V on a cluster": -9.1}, "spread_in_decades": 5.1}, {"celsius": 200, "log10_per_second": {"r²SCAN+rVV10": -0.9, "CCSD(T) on a cluster": -5.0, "HSE06-D3(BJ)": -2.7, "rev-vdW-DF2": -1.3, "RPBE": null, "ωB97M-V on a cluster": -4.8}, "spread_in_decades": 4.1}, {"celsius": 300, "log10_per_second": {"r²SCAN+rVV10": 1.2, "CCSD(T) on a cluster": -2.1, "HSE06-D3(BJ)": -0.3, "rev-vdW-DF2": 0.9, "RPBE": null, "ωB97M-V on a cluster": -1.9}, "spread_in_decades": 3.3}, {"celsius": 400, "log10_per_second": {"r²SCAN+rVV10": 2.7, "CCSD(T) on a cluster": -0.1, "HSE06-D3(BJ)": 1.5, "rev-vdW-DF2": 2.5, "RPBE": null, "ωB97M-V on a cluster": 0.0}, "spread_in_decades": 2.8}]}]}, "notes": ["HSE06-D3(BJ)'s exact exchange is on VASP's coarser grid (PRECFOCK = Fast). "], "states": {"about": "All of these are r²SCAN+rVV10's, unless a key names another method. An atom's number is its place in the cell, and a bonded neighbour is any atom within about 1.3 times the sum of the covalent radii, which at a saddle can be a mere contact. Energies count from the surface before the step, with any arriving gas far away. An imaginary wavenumber is from DFT's curvature along a direction that the optimiser's model gave, so its size is roughly a lower limit. Stiff vibrations are the harmonic ones above 1300 cm⁻¹, of the atoms around the reacting bonds alone. A slab's gap and edges are those of the whole thin slab at its k-points, surface states and underside included, so they aren't the material's own. Where a molecule has no bound empty level, its LUMO is a state of its box. The dipole is the whole cell's, and is positive where its positive end is on top. Bader's charges are from VASP's smooth valence density, in basins that critic2 found, and in tests lay up to 0.23 e from those of our DFT code (about 6% of Si's, and 10% of H's). ", "in_order": [{"state": "the surface before the step", "is": "a minimum", "lengths_Å": {"H97–O98": 2.92, "O98–H99": 0.98, "O96–H97": 0.97}, "stiff_vibrations_per_cm": [3447, 3608], "bonded_neighbours_Å": {"O96": "H97 0.97, Si72 1.63", "H97": "O96 0.97", "O98": "H99 0.98, Si74 1.59", "H99": "O98 0.98"}, "bader_charges_e": {"O96": -1.48, "H97": 0.69, "O98": -1.51, "H99": 0.71}, "gap_eV": {"r²SCAN+rVV10": 6.2, "HSE06-D3(BJ)": 7.32}, "band_edges_from_the_vacuum_eV": {"r²SCAN+rVV10": {"highest_filled": -8.14, "lowest_empty": -1.94}, "HSE06-D3(BJ)": {"highest_filled": -9.09, "lowest_empty": -1.78}}, "dipole_e_Å": -0.5}, {"state": "the arriving gas", "is": "a molecule of SiH₂I₂", "lengths_Å": {"Si102–H103": 1.48}, "stiff_vibrations_per_cm": [2241, 2260], "bonded_neighbours_Å": {"Si102": "H103 1.48, H104 1.48, I106 2.43, I105 2.43", "H103": "Si102 1.48"}, "bader_charges_e": {"Si102": 2.34, "H103": -0.61}, "homo_lumo_gap_eV": {"r²SCAN+rVV10": 4.9, "HSE06-D3(BJ)": 5.48}}, {"state": "the adsorbed complex", "is": "a minimum off the path, the lowest that was found with the gas whole, which may lie at another site", "energy_eV": -0.7, "lengths_Å": {"Si102–H103": 1.47, "I106–H101": 2.63, "I106–H93": 2.85}, "stiff_vibrations_per_cm": [2257, 2292, 3410, 3577], "bonded_neighbours_Å": {"H93": "O92 0.96", "H101": "O100 0.97", "Si102": "H103 1.47, H104 1.47, I105 2.42, I106 2.49", "H103": "Si102 1.47", "I106": "Si102 2.49"}, "bader_charges_e": {"H93": 0.69, "H101": 0.67, "Si102": 2.3, "H103": -0.58, "I106": -0.55, "sum over the atoms from the gas": 0.09}, "gap_eV": {"r²SCAN+rVV10": 4.76, "HSE06-D3(BJ)": 5.46}, "dipole_e_Å": -0.56}, {"state": "the path's start", "is": "a minimum", "energy_eV": -0.46, "lengths_Å": {"H99–H103": 2.72, "Si102–O96": 3.39, "H97–O98": 1.79, "O98–H99": 0.96, "Si102–H103": 1.47, "O96–H97": 0.97}}, {"state": "the saddle", "is": "a saddle", "energy_eV": 0.59, "lengths_Å": {"H99–H103": 1.14, "Si102–O96": 1.74, "H97–O98": 1.07, "O98–H99": 1.11, "Si102–H103": 1.6, "O96–H97": 1.41}, "angles_deg": {"O98–H99–H103": 153, "Si102–H103–H99": 119, "H103–Si102–O96": 87, "H97–O96–Si102": 107, "H99–O98–H97": 88, "O96–H97–O98": 153}, "imaginary_wavenumber_per_cm": 747, "stiff_vibrations_per_cm": [1379, 1526, 1950, 2102, 2309], "bonded_neighbours_Å": {"O96": "Si72 1.65, Si102 1.74", "H97": "O98 1.07", "O98": "H97 1.07, H99 1.11, Si74 1.67", "H99": "O98 1.11", "Si102": "H104 1.49, H103 1.60, O96 1.74, I105 2.49, I106 2.55", "H103": "Si102 1.60"}, "bader_charges_e": {"O96": -1.59, "H97": 0.69, "O98": -1.42, "H99": 0.55, "Si102": 2.51, "H103": -0.59}, "gap_eV": {"r²SCAN+rVV10": 4.06, "HSE06-D3(BJ)": 4.75}, "dipole_e_Å": -0.79}, {"state": "the path's end", "is": "a minimum", "energy_eV": -1.23, "lengths_Å": {"H99–H103": 0.75, "Si102–O96": 1.64, "H97–O98": 0.97, "O98–H99": 2.75, "Si102–H103": 5.57, "O96–H97": 1.95}, "stiff_vibrations_per_cm": [2240, 3676, 4306], "bonded_neighbours_Å": {"O96": "Si102 1.64, Si72 1.64", "H97": "O98 0.97", "O98": "H97 0.97, Si74 1.60", "H99": "H103 0.75", "Si102": "H104 1.48, O96 1.64, I105 2.42, I106 2.44", "H103": "H99 0.75"}, "bader_charges_e": {"O96": -1.63, "H97": 0.7, "O98": -1.5, "H99": -0.02, "Si102": 2.53, "H103": 0.03}, "gap_eV": {"r²SCAN+rVV10": 4.9, "HSE06-D3(BJ)": 5.56}, "dipole_e_Å": -0.45}, {"state": "the surface after the step", "is": "a minimum", "lengths_Å": {"Si102–O96": 1.64, "H97–O98": 0.97, "O96–H97": 1.97}, "stiff_vibrations_per_cm": [2238, 3686], "bonded_neighbours_Å": {"O96": "Si102 1.64, Si72 1.64", "H97": "O98 0.97", "O98": "H97 0.97, Si74 1.60", "Si102": "H104 1.48, O96 1.64, I105 2.42, I106 2.44"}, "bader_charges_e": {"O96": -1.63, "H97": 0.7, "O98": -1.5, "Si102": 2.53}, "gap_eV": {"r²SCAN+rVV10": 4.91, "HSE06-D3(BJ)": 5.57}, "band_edges_from_the_vacuum_eV": {"r²SCAN+rVV10": {"highest_filled": -7.1, "lowest_empty": -2.19}, "HSE06-D3(BJ)": {"highest_filled": -7.55, "lowest_empty": -1.98}}, "dipole_e_Å": -0.47}, {"state": "the leaving gas", "is": "a molecule of H₂", "lengths_Å": {"H99–H103": 0.74}, "stiff_vibrations_per_cm": [4379], "bonded_neighbours_Å": {"H99": "H103 0.74", "H103": "H99 0.74"}, "bader_charges_e": {"H99": -0.03, "H103": 0.03}, "homo_lumo_gap_eV": {"r²SCAN+rVV10": 10.86, "HSE06-D3(BJ)": 11.46}}]}, "structures": {"about": "Positions in Å of the reacting groups and the atoms that hold them, with the vacuum along +z. The slab is periodic in its plane, so two bonded atoms may be printed a cell apart. The minima and saddles are r²SCAN+rVV10's.", "the path's start": "Si72 8.32 6.45 14.72; Si74 7.43 1.89 14.80; O96 7.28 5.70 15.70; H97 7.36 4.74 15.80; O98 7.45 2.96 16.03; H99 7.67 2.63 16.91; Si102 4.29 4.19 16.24; H103 5.26 3.83 17.29; H104 4.89 4.40 14.91; I105 3.25 6.28 16.98; I106 2.69 2.36 16.05", "the saddle": "Si72 8.36 6.37 14.72; Si74 7.41 1.89 14.79; O96 7.43 5.36 15.63; H97 7.72 3.98 15.77; O98 7.47 2.98 16.06; H99 6.60 3.40 16.61; Si102 5.79 5.60 16.18; H103 5.98 4.26 17.04; H104 5.57 6.79 15.32; I105 5.40 6.79 18.33; I106 3.93 4.30 15.01", "the path's end": "Si72 8.41 6.53 14.68; Si74 7.41 1.93 14.84; O96 7.32 5.78 15.65; H97 7.50 3.86 15.96; O98 7.50 2.91 16.11; H99 9.97 3.11 17.30; Si102 5.82 6.19 16.17; H103 10.60 3.50 17.17; H104 5.50 7.58 15.77; I105 5.76 5.99 18.58; I106 4.21 4.69 15.11"}, "notes_on_the_results": {"doubts": ["Another proposed path, which might be lower, came to nothing in DFT. It reacted in another way first."]}, "run_times": ["search for the step's paths with the learned potential PET-MAD and D3(BJ) (106 atoms): 7,334 s on 16 vCPUs (AMD EPYC).", "first guesses at the step's saddles with the learned potential PET-MAD and D3(BJ) (106 atoms): 493 s on 16 vCPUs (AMD EPYC).", "searches for saddles and their ends with a learned potential, and not DFT, 3 runs (106 atoms): 42 to 211 s each on one shared H100.", "relaxations with a learned potential, and not DFT, 2 runs (104 to 106 atoms): 39 to 40 s each on one shared H100.", "checks of the proposed structures with the learned potential PET-MAD and D3(BJ), 2 runs (106 atoms): 52 to 224 s each on 8 vCPUs (AMD EPYC).", "search for the lowest product with the learned potential PET-MAD and D3(BJ) (106 atoms): 612 s on 16 vCPUs (AMD EPYC).", "single points of a molecule or a capped cluster in HSE06-D3(BJ), ωB97M-V, r²SCAN+rVV10, in a triple-zeta basis, in PySCF, 7 runs (2 to 17 atoms): 4 to 200 s each on 8 vCPUs (AMD EPYC, Intel Xeon).", "CCSD(T) of a molecule or a capped cluster in a triple-zeta basis, with MP2 in a quadruple-zeta one, in PySCF, 3 runs (2 to 12 atoms): 4 to 156 s each on 8 vCPUs (AMD EPYC).", "CCSD(T) of a molecule or a capped cluster in a triple-zeta basis, with MP2 in a quadruple-zeta one, in PySCF, 4 runs (15 to 17 atoms): 1,002 to 1,733 s each on 16 vCPUs (AMD EPYC)."]}